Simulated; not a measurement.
{"formula": "LuMnPO", "space_group": "Pmc2_1", "property": "altermagnetism and spin splitting", "method": {"name": "r²SCAN", "program": "dft", "known_error": "Its classing of a given order agreed with a second analysis for all 137 antiferromagnets in our tests, so it is as sure as the calculated order and structure."}, "notes": ["The remaining notes are on the crystal's structure and ground state.", "r²SCAN can choose the wrong magnetic order, or give one to a crystal that really has none."], "caution": "The crystal's structure or ground state is in some doubt; see the notes after the results.", "values": {"is_altermagnet": false, "largest_spin_moment_within_a_sphere_μB": 3.86, "best_other_order_less_best_altermagnet_meV_per_magnetic_atom": -31}, "structure": {"cell": {"a": 3.759, "b": 5.84, "c": 6.36}, "sites": [["Lu", "2a", 0, 0.0462, 0], ["Mn", "2b", 0.5, 0.3847, 0.3536], ["P", "2b", 0.5, 0.2201, 0.7265], ["O", "2a", 0, 0.2531, 0.2811]], "relaxed_in": "r²SCAN", "starting_structure": "a calculated one from the Open Quantum Materials Database"}, "ground_state": {"method": "r²SCAN", "program": "dft", "energy_above_hull_meV_per_atom": 299, "magnetic_order": "antiferromagnetic"}, "notes_on_the_results": {"notes": ["In the calculated order, spins are opposed in all of the Mn–Mn pairs at 3.45 Å and in all at 3.76 Å. The real crystal's pattern can be another.", "It isn't an altermagnet, since a translation takes one spin's atoms to the other's, which makes the two spins' bands the same at every k-point. Of the orders that were searched, the best altermagnet lies 31 meV per Mn higher. That compares the best order of each sort on the structure and k-points of the search's rougher runs, and so leaves out what each gains by relaxing.", "The remaining notes are on the crystal's structure and ground state.", "The crystal lies 299 meV per atom above another structure of this formula, one from OQMD in space group P4/nmm.", "Without a U, the gap in r²SCAN of a compound with moments on an open d shell can be several times too narrow."]}}